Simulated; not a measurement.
{"formula": "SiSeS", "space_group": "Cmmm", "property": "point defect", "of": {"defect": "F on Se's site"}, "method": {"name": "DD-RSH-CAM supercell at one k-point, with the atoms held where r²SCAN+rVV10 left them after a search in PBEsol, and corrected for its size", "program": "VASP 6.6.1, with our DFT code for the band gap and the permittivities, and pydefect 0.10.1 for the correction", "known_error": "Seventeen donors' levels were 0.19 eV from measured ones on average, but the six deeper than 0.1 eV were 0.4 off and the worst 1.7."}, "notes": ["Charges from +1 to −1 were calculated, in a supercell of 48 atoms whose images lie 11.0 Å apart. There, at one mean-value k-point, away from Γ, VASP relaxed eleven defect structures with PBEsol, and then, with r²SCAN+rVV10, the best at each charge that the defect held. A relaxation stops, often at its first step in the second functional, once it is predicted to gain under 4 meV more in the first or 8 meV in the second, and that gain is counted. One that runs out of steps may have up to 50 meV left. The size correction (after Kumagai and Oba) uses a static permittivity of 3.8 to 8.2 by axis.", "Only the nearest neighbours are listed, so longer bonds may be left out.", "The remaining notes are on the crystal's structure and ground state.", "The gap in r²SCAN+rVV10 is typically 20 to 30% too narrow, by our tests."], "caution": "Some of these results are doubtful; see the notes after them.", "structure": {"cell": {"a": 9.968, "b": 8.499, "c": 3.508}, "sites": [["Si", "4g", 0.139, 0, 0], ["Se", "4h", 0.2869, 0, 0.5], ["S", "4i", 0, 0.1907, 0]], "relaxed_in": "r²SCAN+rVV10", "starting_structure": "a calculated one from the Alexandria database"}, "values": {"host_band_gap_eV": 3.8, "stable_charges": [1, 0, -1], "transition_levels": [{"charges": "+1/0", "above_valence_band_eV": 1.66, "below_conduction_band_eV": 2.14}, {"charges": "0/-1", "above_valence_band_eV": 2.66, "below_conduction_band_eV": 1.14}]}, "ground_state": {"method": "r²SCAN+rVV10", "program": "our DFT code", "energy_above_hull_meV_per_atom": 16, "magnetic_order": "none"}, "notes_on_the_results": {"notes": ["VASP then ran DD-RSH-CAM on three of the defect's structures and on the perfect cell, with the atoms held. Those are the states that were stable in r²SCAN or might become so, and the hybrid hasn't tested any other charge. The valence-band top is the perfect cell's highest level, moved by r²SCAN's step from its k-point to the true top, and the gap of 3.8 eV is DD-RSH-CAM's by our DFT code. DD-RSH-CAM's share of exact exchange falls from 100% at short range to 21% at long range, which is the inverse of the crystal's electronic permittivity, and is half way between at 0.4 Å.", "As the Fermi level rises through the gap, the defect's charge goes from +1 to 0, then −1. (+1/0) lies 1.66 eV above the valence-band top and 2.14 eV below the conduction-band bottom. (0/−1) lies 2.66 eV above the valence-band top and 1.14 eV below the conduction-band bottom.", "Counting from the valence-band top, the study from r²SCAN+rVV10's energies, in HSE06's gap of 3.0 eV, has (+1/0) at 1.15 eV; (0/−1) at 2.15 eV. That puts (+1/0) 1.89 eV and (0/−1) 0.89 eV below HSE06's conduction-band bottom.", "At a charge of +1, it has 1 Si at 1.63 Å, where Se had 2 Si at 2.29 Å (of which 1 Si is now 2.94 Å away), and lies 0.7 Å off the site. At a charge of 0, with one unpaired electron and 52% of the atoms' spin on one Si, it has 1 Si at 1.62 Å, where Se had 2 Si at 2.29 Å (of which 1 Si is now 2.89 Å away), and lies 0.9 Å off the site. At a charge of −1, it has 1 Si at 1.61 Å, where Se had 2 Si at 2.29 Å (of which 1 Si is now 2.89 Å away), and lies 1.2 Å off the site, and one Si atom has moved 0.7 Å off its site.", "At a charge of 0, DD-RSH-CAM leaves a force of 1.3 eV/Å, net of any in the perfect cell, on an atom, so that state might gain up to some tenths of an eV by relaxing."]}, "run_times": {"this_property": ["Our DFT code, r²SCAN DFPT permittivity and Born charges with their ground state (6 atoms, 96 k-points, 324-point k-mesh for the density and further k-points of its own for the field's response): 57 s on 4 vCPUs (AMD EPYC).", "Our DFT code, RPA@r²SCAN dielectric matrix at one q-point with its ground state (6 atoms, 4 k-points, 1,334 empty bands, 150 eV screening cutoff): 34 s on 16 vCPUs (Intel Xeon).", "Our DFT code, DD-RSH-CAM single point (6 atoms, 64 k-points): 30 s on 16 vCPUs (Intel Xeon).", "Our DFT code, DD-RSH-CAM's screened stand-in single point with band energies (6 atoms, 64 k-points, bands at 2 k-points): 22 s on 16 vCPUs (Intel Xeon).", "Our DFT code, r²SCAN single point, 2 runs (6 atoms): 6 s (64 k-points) and 10 s (288 k-points) on 4 vCPUs (AMD EPYC).", "Our DFT code, r²SCAN single point with band energies, 2 runs (6 atoms, 64 k-points): 6 s (bands at 11 k-points) and 10 s (bands at 95 k-points) on 4 vCPUs (AMD EPYC).", "Our DFT code, HSE06 single point with band energies (6 atoms, 64 k-points, bands at 2 k-points): 22 s on 16 vCPUs (Intel Xeon).", "Our DFT code, r²SCAN single point with band energies (6 atoms, 128 k-points, bands at 4 k-points): 6 s on 4 vCPUs (Intel Xeon).", "Our DFT code, r²SCAN DFPT Γ-point phonons, permittivity and Born charges with their ground state (6 atoms, 96 k-points, 324-point k-mesh for the density and further k-points of its own for the field's response): 41 s on 16 vCPUs (Intel Xeon).", "pydefect, finite-size charge corrections, 11 runs: 2 s each on 4 vCPUs (AMD EPYC), summing to 22 s.", "Its runs, timed or not, include those on the perfect crystal, and the semilocal search for the defect's structures."]}}